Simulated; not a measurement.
{"formula": "Na2Se", "space_group": "Fm-3m", "property": "relaxed structure and ground state", "method": {"name": "MS2", "program": "VASP 6.6.1", "in_general": "The crystal is relaxed with density functional theory in VASP, a plane-wave PAW code, using MS2, a meta-GGA functional, with spin. DFT starts from a learned potential's guess (PET-MAD or PET-OMat) where that lies near the starting structure, and from the starting structure too where the guess goes far. A few collinear magnetic orders are tried wherever a moment survives, and the relaxation keeps the starting symmetry unless such an order lowers it. All this is at 0 K, for perfectly ordered crystals, without zero-point energy, spin–orbit coupling, a Hubbard U or long-range dispersion forces. VASP gives the energies, forces and stresses, and our own optimiser moves the atoms and the cell, with the stress corrected for the finite cutoff. In our tests, runs on one structure settled in states up to 0.17 eV per atom apart, and volumes were up to 8% too small."}, "values": {"volume_Å3_per_atom": 25.68, "density_g_per_cm3": 2.69, "formation_energy_eV_per_atom": -1.145, "band_gap_eV": 2.66, "least_direct_gap_eV": 2.66, "magnetic_order": "none"}, "structure": {"cell": {"a": 6.755}, "sites": [["Na", "8c", 0.25, 0.25, 0.25], ["Se", "4a", 0, 0, 0]], "relaxed_in": "MS2", "starting_structure": "a measured one from the Crystallography Open Database", "before_relaxation": {"space_group": "Fm-3m", "cell": {"a": 6.809}, "sites": [["Na", "8c", 0.25, 0.25, 0.25], ["Se", "4a", 0, 0, 0]]}}, "measured": ["Measured at an unlisted temperature: a = 6.809 Å (Zintl et al., Zeitschrift für Elektrochemie und angewandte physikalische Chemie 40, 588, 1934; COD 1011378). Cells that old were often given in kX units, and so may be 0.2% too short. The relaxed volume is 2.4% smaller."], "notes_on_the_results": {"notes": ["Relaxed Na₂Se: space group Fm-3m, 3 atoms in the primitive cell, 25.68 Å³ per atom, 2.69 g/cm³", "Neighbours: Na has 4 Se at 2.92 Å [NaSe₄ tetrahedron]. Se has 8 Na at 2.92 Å [SeNa₈ cube]. The shortest Na–Na distance is 3.38 Å.", "Formation energy: −1.145 eV per atom, from bcc Na (space group Im-3m) and trigonal Se (space group P3_121).", "Magnetism: no moments survive from a start with parallel spins.", "Band gap (MS2): 2.66 eV, direct, at Γ."]}, "run_times": {"this_calculation": ["VASP, MS2 single point, 2 runs (3 atoms): 32 s (4×4×4 k-mesh, spin-polarised, light settings) and 35 s (7×7×7 k-mesh) on 4 vCPUs (AMD EPYC).", "The learned potential PET-OMat, finite-difference Hessian to precondition DFT's relaxation (3 atoms): 7 s on 4 vCPUs (AMD EPYC).", "VASP, MS2 relaxation (3 atoms, 4×4×4 k-mesh, 3 steps): 66 s on 4 vCPUs (AMD EPYC).", "VASP, MS2 single point with band energies (3 atoms, 5×5×5 k-mesh, bands at 56 k-points): 81 s on 4 vCPUs (AMD EPYC).", "Together these used 15 vCPU-minutes."]}}